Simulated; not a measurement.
{"series": "Ti in Ge", "what_changes": "the dopant's concentration, and with it the shape of its ordered array", "about": "These values are gathered from the members' own records, and the series may have further members that aren't given here. A pair of members is compared in the methods that have both. The methods disagree on it if two put it in opposite orders, each by more than any stated margin, and it's otherwise too close to tell if one is within that margin. Signs are counted likewise. A percentage is null where the mean size is within the margin. Agreement between methods doesn't show that they're right.", "quantities": [{"quantity": "free electrons for each dopant, with holes negative", "methods_and_checks": ["Plane-wave PAW calculations in VASP 6.6.1 (our patched build) of ordered supercells with the undoped lattice, on r²SCAN's structures (with rVV10 in a layered host), with no spin–orbit coupling. Our own script unfolds their bands onto the host's."], "members": [{"member": "0.781% of the Ge sites (3.4×10²⁰ cm⁻³)", "note": "In HSE06, r²SCAN, TASK and LAK other states lie between the host's edges, so the cell's own gap is narrower. In HSE06, r²SCAN and TASK the undoped host has a valley further into the gap than the edge that is followed.", "HSE06": 0.0, "r²SCAN": 0.0, "TASK": 0.0, "LAK": 0.0}, {"member": "1.56% of the Ge sites (6.8×10²⁰ cm⁻³)", "note": "In HSE06, r²SCAN and LAK other states lie between the host's edges, so the cell's own gap is narrower. In HSE06 and r²SCAN the undoped host has a valley further into the gap than the edge that is followed.", "HSE06": 0.0, "r²SCAN": 0.0, "LAK": 0.0}, {"member": "3.12% of the Ge sites (1.4×10²¹ cm⁻³)", "note": "In HSE06, r²SCAN, TASK and LAK other states lie between the host's edges, so the cell's own gap is narrower. In HSE06, r²SCAN and TASK the undoped host has a valley further into the gap than the edge that is followed.", "HSE06": 0.0, "r²SCAN": 0.0, "TASK": 0.0, "LAK": 0.0}], "agreement": {"margin": 0.15, "all methods": {"on_each_member's_sign": {"agree": 0, "disagree": 0, "too_close_to_tell": 3}, "on_each_pair's_order": {"agree": 0, "disagree": 0, "too_close_to_tell": 3}}, "r²SCAN against HSE06": {"on_each_member's_sign": {"agree": 0, "disagree": 0, "too_close_to_tell": 3}, "on_each_pair's_order": {"agree": 0, "disagree": 0, "too_close_to_tell": 3}, "mean_difference": 0.0, "mean_absolute_difference_as_percent_of_the_mean_size": null, "mean_absolute_difference_in_changes_between_members_as_percent_of_their_mean_size": null}, "LAK against HSE06": {"on_each_member's_sign": {"agree": 0, "disagree": 0, "too_close_to_tell": 3}, "on_each_pair's_order": {"agree": 0, "disagree": 0, "too_close_to_tell": 3}, "mean_difference": 0.0, "mean_absolute_difference_as_percent_of_the_mean_size": null, "mean_absolute_difference_in_changes_between_members_as_percent_of_their_mean_size": null}, "TASK against HSE06": {"on_each_member's_sign": {"agree": 0, "disagree": 0, "too_close_to_tell": 2}, "on_each_pair's_order": {"agree": 0, "disagree": 0, "too_close_to_tell": 1}, "mean_difference": 0.0, "mean_absolute_difference_as_percent_of_the_mean_size": null, "mean_absolute_difference_in_changes_between_members_as_percent_of_their_mean_size": null}}}, {"quantity": "the gap between the cell's own filled and empty bands, at the undoped lattice, in eV", "methods_and_checks": ["Plane-wave PAW calculations in VASP 6.6.1 (our patched build) of ordered supercells with the undoped lattice, on r²SCAN's structures (with rVV10 in a layered host), with no spin–orbit coupling. Our own script unfolds their bands onto the host's. It's over the k-points that were run, and counts the dopant's own bands. It's negative where they overlap, and isn't given where the carriers are clearly free or a band is partly filled."], "members": [{"member": "0.781% of the Ge sites (3.4×10²⁰ cm⁻³)", "note": "In HSE06, r²SCAN, TASK and LAK other states lie between the host's edges, so the cell's own gap is narrower. In HSE06, r²SCAN and TASK the undoped host has a valley further into the gap than the edge that is followed.", "HSE06": 0.777, "r²SCAN": 0.479, "TASK": 0.738, "LAK": 0.684}, {"member": "1.56% of the Ge sites (6.8×10²⁰ cm⁻³)", "note": "In HSE06, r²SCAN and LAK other states lie between the host's edges, so the cell's own gap is narrower. In HSE06 and r²SCAN the undoped host has a valley further into the gap than the edge that is followed.", "HSE06": 0.862, "r²SCAN": 0.544, "LAK": 0.738}, {"member": "3.12% of the Ge sites (1.4×10²¹ cm⁻³)", "note": "In HSE06, r²SCAN, TASK and LAK other states lie between the host's edges, so the cell's own gap is narrower. In HSE06, r²SCAN and TASK the undoped host has a valley further into the gap than the edge that is followed.", "HSE06": 0.97, "r²SCAN": 0.555, "TASK": 0.842, "LAK": 0.766}], "agreement": {"margin": 0.01, "all methods": {"on_each_member's_sign": {"agree": 3, "disagree": 0}, "on_each_pair's_order": {"agree": 3, "disagree": 0}}, "r²SCAN against HSE06": {"on_each_member's_sign": {"agree": 3, "disagree": 0}, "on_each_pair's_order": {"agree": 3, "disagree": 0}, "mean_difference": -0.344, "mean_absolute_difference_as_percent_of_the_mean_size": 39.5, "mean_absolute_difference_in_changes_between_members_as_percent_of_their_mean_size": 60.6}, "LAK against HSE06": {"on_each_member's_sign": {"agree": 3, "disagree": 0}, "on_each_pair's_order": {"agree": 3, "disagree": 0}, "mean_difference": -0.14, "mean_absolute_difference_as_percent_of_the_mean_size": 16.1, "mean_absolute_difference_in_changes_between_members_as_percent_of_their_mean_size": 57.5}, "TASK against HSE06": {"on_each_member's_sign": {"agree": 2, "disagree": 0}, "on_each_pair's_order": {"agree": 1, "disagree": 0}, "mean_difference": -0.0835, "mean_absolute_difference_as_percent_of_the_mean_size": 9.6, "mean_absolute_difference_in_changes_between_members_as_percent_of_their_mean_size": 46.1}}}, {"quantity": "the change in the gap between the host's band edges, at the undoped lattice, in eV", "methods_and_checks": ["Plane-wave PAW calculations in VASP 6.6.1 (our patched build) of ordered supercells with the undoped lattice, on r²SCAN's structures (with rVV10 in a layered host), with no spin–orbit coupling. Our own script unfolds their bands onto the host's. None of these functionals has the carriers' dynamical screening, which narrows a real doped crystal's gap, and only the hybrid has part of their exchange. The gap's narrowing by carriers missed our check: for Si in β-Ga₂O₃ and Zn in GaAs, HSE06 gave only about 12% of that inferred from measurements, and the meta-GGAs about 5%. It missed our check on the differences between one host's dopants. The array's shape matters. For 147 dopants in two shapes of cell, scaled to one concentration, r²SCAN's change of gap differed by a median of 0.012 eV (28% of it), and for one in ten by over 0.04 eV, or more than its own size. The edges are the host's own, at Γ and at L, and each is the mean of any states that the dopant splits, at one k-point of the cell. Its own states, a split-off one or another valley may lie further into the gap."], "members": [{"member": "0.781% of the Ge sites (3.4×10²⁰ cm⁻³)", "note": "In HSE06, r²SCAN, TASK and LAK other states lie between the host's edges, so the cell's own gap is narrower. In HSE06, r²SCAN and TASK the undoped host has a valley further into the gap than the edge that is followed.", "HSE06": 0.103, "r²SCAN": 0.11, "TASK": 0.107, "LAK": 0.099}, {"member": "1.56% of the Ge sites (6.8×10²⁰ cm⁻³)", "note": "In HSE06, r²SCAN and LAK other states lie between the host's edges, so the cell's own gap is narrower. In HSE06 and r²SCAN the undoped host has a valley further into the gap than the edge that is followed.", "HSE06": 0.217, "r²SCAN": 0.234, "LAK": 0.208}, {"member": "3.12% of the Ge sites (1.4×10²¹ cm⁻³)", "note": "In HSE06, r²SCAN, TASK and LAK other states lie between the host's edges, so the cell's own gap is narrower. In HSE06, r²SCAN and TASK the undoped host has a valley further into the gap than the edge that is followed.", "HSE06": 0.397, "r²SCAN": 0.412, "TASK": 0.41, "LAK": 0.367}], "agreement": {"margin": 0.01, "all methods": {"on_each_member's_sign": {"agree": 3, "disagree": 0}, "on_each_pair's_order": {"agree": 3, "disagree": 0}}, "r²SCAN against HSE06": {"on_each_member's_sign": {"agree": 3, "disagree": 0}, "on_each_pair's_order": {"agree": 3, "disagree": 0}, "mean_difference": 0.013, "mean_absolute_difference_as_percent_of_the_mean_size": 5.4, "mean_absolute_difference_in_changes_between_members_as_percent_of_their_mean_size": 3.4}, "LAK against HSE06": {"on_each_member's_sign": {"agree": 3, "disagree": 0}, "on_each_pair's_order": {"agree": 3, "disagree": 0}, "mean_difference": -0.0143, "mean_absolute_difference_as_percent_of_the_mean_size": 6.0, "mean_absolute_difference_in_changes_between_members_as_percent_of_their_mean_size": 8.8}, "TASK against HSE06": {"on_each_member's_sign": {"agree": 2, "disagree": 0}, "on_each_pair's_order": {"agree": 1, "disagree": 0}, "mean_difference": 0.0085, "mean_absolute_difference_as_percent_of_the_mean_size": 3.4, "mean_absolute_difference_in_changes_between_members_as_percent_of_their_mean_size": 3.1}}}, {"quantity": "the change in the gap once the lattice is free, in eV", "methods_and_checks": ["Plane-wave PAW calculations in VASP 6.6.1 (our patched build) of ordered supercells with the undoped lattice, on r²SCAN's structures (with rVV10 in a layered host), with no spin–orbit coupling. Our own script unfolds their bands onto the host's. None of these functionals has the carriers' dynamical screening, which narrows a real doped crystal's gap, and only the hybrid has part of their exchange. The gap's narrowing by carriers missed our check: for Si in β-Ga₂O₃ and Zn in GaAs, HSE06 gave only about 12% of that inferred from measurements, and the meta-GGAs about 5%. It missed our check on the differences between one host's dopants. The array's shape matters. For 147 dopants in two shapes of cell, scaled to one concentration, r²SCAN's change of gap differed by a median of 0.012 eV (28% of it), and for one in ten by over 0.04 eV, or more than its own size. The edges are the host's own, at Γ and at L, and each is the mean of any states that the dopant splits, at one k-point of the cell. Its own states, a split-off one or another valley may lie further into the gap. To that is added the undoped host's change of gap, in r²SCAN, under the strain that would free the doped cell."], "members": [{"member": "0.781% of the Ge sites (3.4×10²⁰ cm⁻³)", "note": "In HSE06, r²SCAN, TASK and LAK other states lie between the host's edges, so the cell's own gap is narrower. In HSE06, r²SCAN and TASK the undoped host has a valley further into the gap than the edge that is followed.", "HSE06": 0.094, "r²SCAN": 0.102, "TASK": 0.099, "LAK": 0.09}, {"member": "1.56% of the Ge sites (6.8×10²⁰ cm⁻³)", "note": "In HSE06, r²SCAN and LAK other states lie between the host's edges, so the cell's own gap is narrower. In HSE06 and r²SCAN the undoped host has a valley further into the gap than the edge that is followed.", "HSE06": 0.201, "r²SCAN": 0.218, "LAK": 0.192}, {"member": "3.12% of the Ge sites (1.4×10²¹ cm⁻³)", "note": "In HSE06, r²SCAN, TASK and LAK other states lie between the host's edges, so the cell's own gap is narrower. In HSE06, r²SCAN and TASK the undoped host has a valley further into the gap than the edge that is followed.", "HSE06": 0.364, "r²SCAN": 0.379, "TASK": 0.377, "LAK": 0.333}], "agreement": {"margin": 0.01, "all methods": {"on_each_member's_sign": {"agree": 3, "disagree": 0}, "on_each_pair's_order": {"agree": 3, "disagree": 0}}, "r²SCAN against HSE06": {"on_each_member's_sign": {"agree": 3, "disagree": 0}, "on_each_pair's_order": {"agree": 3, "disagree": 0}, "mean_difference": 0.0133, "mean_absolute_difference_as_percent_of_the_mean_size": 6.1, "mean_absolute_difference_in_changes_between_members_as_percent_of_their_mean_size": 3.3}, "LAK against HSE06": {"on_each_member's_sign": {"agree": 3, "disagree": 0}, "on_each_pair's_order": {"agree": 3, "disagree": 0}, "mean_difference": -0.0147, "mean_absolute_difference_as_percent_of_the_mean_size": 6.7, "mean_absolute_difference_in_changes_between_members_as_percent_of_their_mean_size": 10.0}, "TASK against HSE06": {"on_each_member's_sign": {"agree": 2, "disagree": 0}, "on_each_pair's_order": {"agree": 1, "disagree": 0}, "mean_difference": 0.009, "mean_absolute_difference_as_percent_of_the_mean_size": 3.9, "mean_absolute_difference_in_changes_between_members_as_percent_of_their_mean_size": 3.0}}}, {"quantity": "the lattice's mean linear strain over the dopants' density, in Å³", "methods_and_checks": ["r²SCAN in VASP 6.6.1 (our patched build): the stress of an ordered supercell, relaxed at the undoped lattice, over the host's stiffness. Against measured lattices, for 17 dopants in Si, Ge, diamond, GaAs, GaSb and two oxides, the median error in the strain over the dopants' density was 0.25 Å³, or 9%, with every sign right, which passed our check. In those oxides, Nb's in SrTiO₃ was 1% too large, and Sn's in In₂O₃ 37% too small. It has no layered host."], "members": [{"member": "0.781% of the Ge sites (3.4×10²⁰ cm⁻³)", "note": "In HSE06, r²SCAN, TASK and LAK other states lie between the host's edges, so the cell's own gap is narrower. In HSE06, r²SCAN and TASK the undoped host has a valley further into the gap than the edge that is followed.", "r²SCAN": 2.44}, {"member": "1.56% of the Ge sites (6.8×10²⁰ cm⁻³)", "note": "In HSE06, r²SCAN and LAK other states lie between the host's edges, so the cell's own gap is narrower. In HSE06 and r²SCAN the undoped host has a valley further into the gap than the edge that is followed.", "r²SCAN": 2.43}, {"member": "3.12% of the Ge sites (1.4×10²¹ cm⁻³)", "note": "In HSE06, r²SCAN, TASK and LAK other states lie between the host's edges, so the cell's own gap is narrower. In HSE06, r²SCAN and TASK the undoped host has a valley further into the gap than the edge that is followed.", "r²SCAN": 2.43}]}]}